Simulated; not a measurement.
{"formula": "K2LiNp3S8", "space_group": "P1", "property": "relaxed structure and formation energy", "method": {"name": "r²SCAN+rVV10", "program": "dft", "known_error": "On compounds of Pa to Cm in our tests, with or without rVV10, it missed over 50 measured formation enthalpies by 0.07 to 0.08 eV per atom and 147 volumes by 2.2% on average."}, "notes": ["A learned potential took the relaxation's first steps, and DFT finished it. No distortion of lower symmetry was looked for, except any that an order of spins or orbitals brings, so the crystal may be unstable against one.", "The values with spin–orbit coupling rest on a further run, with no atom moved and the spins started along c. All the others leave it out. With Pa to Cm we haven't tested the coupling's effect on the formation energy against measurement, and it can differ much between functionals and between programs.", "The hull is built from a list of measured and predicted phases of these elements, in the same method. Most of those were relaxed by a learned potential and then loosely by DFT, which in a few left the potential's cell as it was.", "In our tests the cohesive energies of Th to Cm missed by up to 1 eV per atom.", "A label such as K1 counts that element's sites, in the structure's order.", "The formation energy is relative to bcc K, bcc Li, α-Np and orthorhombic S₈.", "Our list of phases has no other structure of this formula, so none was compared.", "A partly filled 5f shell has several states in r²SCAN, and a calculation can end in one that is up to 0.1 eV per atom above the lowest, with another gap and another ranking of the magnetic orders. An order of the 5f electrons can distort a crystal far more here than it really does: in our tests it strained a cubic one by 3.5%.", "The moments on neptunium are the spins alone, without the orbital moment, which opposes the spin and is usually as large or larger. The real moments on neptunium, and their order, may be quite different, or they may vanish.", "Neptunium has no stable isotope, so this crystal is radioactive.", "r²SCAN+rVV10 can choose the wrong magnetic order, or give one to a crystal that really has none."], "caution": "Some of these results are doubtful; see the notes after them.", "values": {"formation_energy_eV_per_atom": -1.624, "energy_above_hull_meV_per_atom": 106, "cohesive_energy_eV_per_atom": 4.68, "band_gap_eV": 0.59, "gap_is_direct": false, "least_direct_gap_eV": 0.7, "density_g_per_cm3": 4.17, "volume_Å3_per_atom": 29.92, "magnetic_order": "ferromagnetic", "kind_of_order_is_decided_in_this_method": false, "net_moment_μB_per_formula_unit": 8.0, "formation_energy_with_spin_orbit_eV_per_atom": -1.628, "band_gap_with_spin_orbit_eV": 0.54, "dimensions_of_bonding": 3, "is_polar": true, "nearest_neighbours_Å": {"Li–S": 2.58, "Np–S": 2.6, "K–S": 2.99}, "neighbours": {"K1": "4 S at 2.99 to 3.15 Å [KS₄, with angles of 83 to 148°]", "K2": "6 S at 3.10 to 3.39 Å", "Li": "6 S at 2.58 to 3.09 Å [LiS₆ octahedron, uneven bonds, angles 79 to 111°]", "Np1 and Np3": "6 S at 2.66 to 2.72 Å [NpS₆ octahedron, angles 82 to 98°]", "Np2": "6 S (4 at 2.60, 1 at 2.68 and 1 at 2.70 Å) [NpS₆ octahedron, angles 84 to 96°]", "S1, S2 and S6": "2 Np at 2.60 to 2.71 Å, 1 Li at 2.58 to 2.68 Å and 1 K at 3.10 to 3.39 Å", "S3, S4 and S7": "2 Np at 2.60 to 2.70 Å, 1 Li at 2.77 to 3.09 Å and 2 K at 3.02 to 3.31 Å", "S5": "3 Np (1 at 2.70, 1 at 2.71 and 1 at 2.72 Å) and 1 K at 2.99 Å", "S8": "3 Np (1 at 2.68, 1 at 2.71 and 1 at 2.72 Å)"}, "shortest_distances_of_other_pairs_Å": {"K–Li": 3.7, "Li–Np": 3.92, "Np–Np": 3.95}, "lowest_mixture_of_other_formulas": [{"formula": "KLiNpS3", "space_group": "Cmcm", "share_of_atoms": 0.429, "formation_energy_eV_per_atom": -1.739, "structure_is_from": "OQMD"}, {"formula": "KNp2S6", "space_group": "Immm", "share_of_atoms": 0.321, "formation_energy_eV_per_atom": -1.556, "structure_is_by_analogy": true}, {"formula": "Np3S5", "space_group": "Pnma", "share_of_atoms": 0.143, "formation_energy_eV_per_atom": -2.07, "structure_is_from": "the Materials Project"}, {"formula": "K2NpS3", "space_group": "C2/m", "share_of_atoms": 0.107, "formation_energy_eV_per_atom": -1.769, "structure_is_from": "Alexandria"}], "energy_above_that_mixture_meV_per_atom": 106}, "structure": {"cell": {"a": 7.955, "b": 7.962, "c": 8.722, "alpha": 94.12, "beta": 112.56, "gamma": 119.69}, "sites": [["K", "1a", 0, 0, 0], ["K", "1a", 0.2662, 0.6669, 0.9415], ["Li", "1a", 0.2934, 0.1796, 0.4862], ["Np", "1a", 0.2568, 0.6674, 0.4394], ["Np", "1a", 0.7578, 0.6676, 0.4346], ["Np", "1a", 0.7618, 0.1735, 0.4377], ["S", "1a", 0.1848, 0.8843, 0.6283], ["S", "1a", 0.201, 0.4036, 0.6165], ["S", "1a", 0.3217, 0.9368, 0.267], ["S", "1a", 0.3295, 0.4546, 0.2505], ["S", "1a", 0.7049, 0.9059, 0.6211], ["S", "1a", 0.7329, 0.431, 0.627], ["S", "1a", 0.7889, 0.9124, 0.2496], ["S", "1a", 0.8083, 0.4318, 0.2466]], "relaxed_in": "r²SCAN+rVV10", "before_relaxation": {"source": "a calculated one from the Alexandria database", "space_group": "R3m", "cell": {"a": 7.955, "c": 23.376}, "sites": [["K", "3a", 0, 0, 0], ["K", "3a", 0, 0, 0.3562], ["Li", "3a", 0, 0, 0.5148], ["Np", "9b", 0.1653, 0.8347, 0.8331], ["S", "3a", 0, 0, 0.2257], ["S", "3a", 0, 0, 0.7724], ["S", "9b", 0.158, 0.842, 0.107], ["S", "9b", 0.1757, 0.8243, 0.5602]]}}, "notes_on_the_results": {"notes": ["The crystal's relaxation began in space group R3m with 14 atoms in the primitive cell, and didn't keep that symmetry.", "Through its 6 S, Li shares edges with 6 Np. Through its 6 S, each Np shares edges with 2 Li and 4 Np. That count leaves out K.", "The magnetic order is undecided, since an order that lay near or below parallel spins in rougher runs has no final run on this structure.", "Relaxing the crystal in its magnetic order failed or led to another order, so its structure is not its own minimum.", "The band gap is indirect, from the zone-boundary point k = (0.5, −0.5, 0) to a point near k = (0.3, 0.3, −0.31). Both edges of the gap belong to the majority spin. The least direct gap within one spin lies at a point near k = (0.43, −0.57, 0.06). r²SCAN puts the filled 5f levels of neptunium too high and the empty ones too low, so the real gap may be much wider than r²SCAN's. Here k is in the reciprocal axes of the conventional cell.", "Spin–orbit coupling changes the gap by at most a third, and on average narrows the direct gaps by under a third of the least one, so the bands are taken not to be inverted by it."]}, "run_times": {"relaxation_and_ground_state": ["The learned potential PET-OMat, first guess at the structure, which DFT may not use (14 atoms): 7 s on 4 vCPUs (AMD EPYC).", "r²SCAN+rVV10 single point, 2 runs (14 atoms): 1.8 min (108 k-points, light settings) and 6.9 min (25 k-points, spin-polarised) on 4 vCPUs (Intel Xeon).", "r²SCAN+rVV10 single point, 15 runs (spin-polarised): from 29 s (14 atoms, 108 k-points, light settings) to 48 min (28 atoms, 48 k-points) on 16 vCPUs, summing to 2.4 h.", "r²SCAN+rVV10 relaxation (14 atoms, 100 k-points, spin-polarised, 6 steps): 7.3 min on 16 vCPUs (Intel Xeon).", "r²SCAN+rVV10 relaxation, 3 runs (28 atoms, spin-polarised): from 26 min (48 k-points, 2 steps) to 45 min (24 k-points, 16 steps) on 32 vCPUs, summing to 1.7 h.", "r²SCAN+rVV10 relaxation, with its SCF unconverged, 4 runs (28 atoms, spin-polarised): from 7.4 min (24 k-points) to 12 min (48 k-points) on 16 vCPUs (Intel Xeon), summing to 43 min.", "r²SCAN+rVV10 relaxation, unconverged (28 atoms, 24 k-points, spin-polarised, 30 steps): 2.2 h on 32 vCPUs (Intel Xeon).", "r²SCAN+rVV10 single point with band energies, 4 runs (14 atoms, spin-polarised): from 7.0 min (40 k-points, bands at 18 k-points) to 17 min (100 k-points, bands at 53 k-points) on 16 vCPUs (Intel Xeon), summing to 57 min.", "r²SCAN+rVV10+SOC single point with band energies, 2 runs (14 atoms, 40 k-points): 46 min (bands at 18 k-points) and 49 min (with a search for the band edges over many further k-points) on 16 vCPUs.", "Together these used 219 vCPU-hours."]}}